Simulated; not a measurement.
{"formula": "Y2NiAuAl6", "space_group": "P4mm", "property": "plasma frequency and Fermi velocity", "method": {"name": "r²SCAN", "program": "The DFT code and BoltzTraP2 26.3.1", "known_error": "In our tests on 28 metals, its plasma frequencies missed the measured ones by 13% in the median and were mostly too high, most of all in the magnets Fe and FeSn, at 1.7 and 2.6 times the measured."}, "notes": ["BoltzTraP2 interpolated the bands from 276 irreducible k-points. The sums over the Fermi surface are at 300 K, without spin–orbit coupling. The plasma frequency is Drude's, unscreened. All electrons are taken to have one mean free path λ, which isn't calculated. Correlations that make electrons heavier are left out."], "values": {"plasma_frequency_eV": 4.64, "rms_fermi_velocity_1e5_m_per_s": 6.59, "resistivity_times_mean_free_path_1e-16_ohm_m2": 16.0, "lowest_plasma_frequency_eV": 4.11, "highest_plasma_frequency_eV": 4.88, "resistivity_times_mean_free_path_along_best_axis_1e-16_ohm_m2": 15.1, "resistivity_times_mean_free_path_along_worst_axis_1e-16_ohm_m2": 17.9}, "structure": {"cell": {"a": 4.168, "c": 10.694}, "sites": [["Y", "1a", 0, 0, 0], ["Y", "1b", 0.5, 0.5, 0.4802], ["Ni", "1a", 0, 0, 0.3495], ["Au", "1b", 0.5, 0.5, 0.8594], ["Al", "1a", 0, 0, 0.5638], ["Al", "1b", 0.5, 0.5, 0.0883], ["Al", "2c", 0.5, 0, 0.2458], ["Al", "2c", 0.5, 0, 0.7241]], "relaxed_in": "r²SCAN", "starting_structure": "a calculated one, made by putting other elements into a structure from the Materials Project or the Crystallography Open Database and relaxing it with the learned potential PET-OMat"}, "ground_state": {"method": "r²SCAN", "program": "dft", "energy_above_hull_meV_per_atom": 31, "magnetic_order": "none"}, "notes_on_the_results": {"notes": ["The plasma frequency is 4.88 eV in the ab plane and 4.11 along c, with a root mean square of 4.64. On their own k-mesh, these sums have 0.35 states per eV and atom at the Fermi level.", "The resistivity times λ is 15.1 × 10⁻¹⁶ Ω m² in the ab plane and 17.9 along c, with a harmonic mean of 16.0."]}, "run_times": {"this_property": ["r²SCAN single point with band energies (10 atoms, 256 k-points, bands at 50 k-points): 16 s on 4 vCPUs (AMD EPYC).", "r²SCAN single point with band energies, 4 runs (10 atoms, 256 k-points): from 10 s (bands at 126 k-points) to 16 s (bands at 276 k-points) on 16 vCPUs (AMD EPYC), summing to 54 s.", "BoltzTraP2, band interpolation and Boltzmann transport, 3 runs (10 atoms, 5 bands): from 4 s (50 irreducible k-points) to 5 s (276 irreducible k-points) on 4 vCPUs (AMD EPYC), summing to 14 s.", "Together these used 16 vCPU-minutes."]}}